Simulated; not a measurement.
{"formula": "Ce2Fe12Co5", "space_group": "R-3m", "property": "magnetic ground state among collinear orders", "method": {"name": "r²SCAN", "program": "dft", "known_error": "On compounds of Ce, Yb and the actinides in our tests, it told rightly whether a magnet has a net moment or is an antiferromagnet in 29 of 41, and gave moments to 30 of 43 that have no magnetic order. Its competing phases and elements may have used any of our builds. Put on one zero, their energies agreed within 0.13 meV per atom in nine of ten, but about one magnetic run in fifty ended in another state."}, "notes": ["The moments are spins alone, and a site's is that within a sphere whose radius is about 0.4 of its atom's shortest bond.", "A label such as Fe1 counts that element's sites, in the structure's order.", "Moments that are too large can reverse the polarisation's sign, as they do in iron.", "r²SCAN leaves the 4f electron of trivalent Ce at the Fermi level, which can make an insulator a metal. A partly filled 4f shell has several states in r²SCAN, and a calculation can end in one that is up to 0.1 eV per atom above the lowest. r²SCAN puts the magnetic metals Cr, Fe and Co too low in energy beside many of their compounds, so one that has been made can seem unstable, most of all where that element is among its competing phases.", "In our tests r²SCAN made most magnetic metals' net moments too large, a few by over half. A weak moment can be several times too large, and even a large one may not be real.", "The moment on Ce is the spin alone, without the orbital moment, which opposes the spin and is usually larger."], "caution": "Some of these results are doubtful; see the notes after them.", "structure": {"cell": {"a": 8.492, "c": 12.457}, "sites": [["Ce", "6c", 0, 0, 0.3478], ["Fe", "18f", 0.293, 0, 0], ["Fe", "18h", 0.1622, 0.8378, 0.1741], ["Co", "6c", 0, 0, 0.0922], ["Co", "9d", 0.5, 0, 0.5]], "relaxed_in": "r²SCAN", "starting_structure": "a calculated one from the Materials Project"}, "values": {"magnetic_order": "ferrimagnetic", "kind_of_order_is_decided_in_this_method": true, "net_moment_μB_per_formula_unit": 37.73, "magnetisation_T": 1.7, "site_moments_μB": {"Ce": -1.06, "Fe1": 2.85, "Fe2": 2.82, "Co1": 2.01, "Co2": 1.8}, "spin_polarisation_at_fermi_level_percent": -69, "list_of_orders": [{"order": "the ground state's order (spins opposed in none of the Co1–Co1 pairs at 2.30 Å, none of the Co2–Fe2 pairs at 2.42 Å, none of the Co2–Fe1 pairs at 2.44 Å, none of the Fe2–Fe2 pairs at 2.52 Å, none of the Co1–Fe2 pairs at 2.60 Å and all of the Ce–Fe1 pairs at 3.02 Å)", "energy_meV_per_magnetic_atom": 0}, {"order": "spins opposed in none of the Co1–Co1 pairs at 2.30 Å, none of the Co2–Fe2 pairs at 2.42 Å, none of the Co2–Fe1 pairs at 2.44 Å, none of the Fe2–Fe2 pairs at 2.52 Å, all of the Co1–Fe2 pairs at 2.60 Å and all of the Ce–Fe1 pairs at 3.02 Å", "energy_meV_per_magnetic_atom": 103}, {"order": "spins opposed in none of the Co1–Co1 pairs at 2.30 Å, 1/3 of the Co2–Fe2 pairs at 2.42 Å, none of the Co2–Fe1 pairs at 2.44 Å, 1/3 of the Fe2–Fe2 pairs at 2.52 Å, 1/3 of the Co1–Fe2 pairs at 2.60 Å and all of the Ce–Fe1 pairs at 3.02 Å", "energy_meV_per_magnetic_atom": 112}, {"order": "spins opposed in all of the Co1–Co1 pairs at 2.30 Å, none of the Co2–Fe2 pairs at 2.42 Å, half of the Co2–Fe1 pairs at 2.44 Å, none of the Fe2–Fe2 pairs at 2.52 Å, none of the Co1–Fe2 pairs at 2.60 Å and half of the Ce–Fe1 pairs at 3.02 Å (0.5 μB on Ce)", "energy_meV_per_magnetic_atom": 209}]}, "ground_state": {"method": "r²SCAN", "program": "dft", "energy_above_hull_meV_per_atom": 125}, "notes_on_the_results": {"notes": ["By their coarse meshes of k-points, the list's energies can be several meV off.", "The polarisation is averaged over about 0.1 eV, and is negative since it favours the minority spin.", "Spins are parallel out to 2.74 Å, and opposed in all of the Ce–Fe1 pairs at 3.02 Å and in all of the Ce–Fe2 pairs at 3.10 Å.", "This is the lowest state found from 81 collinear starts. The list's distances and energies, per Ce or Fe or Co atom, are from rougher runs with fewer k-points, on the structure relaxed from parallel spins. Some spins of a parallel start turned over by themselves, so there is no relaxed parallel state to compare with. The list leaves out further states, from +117 up."]}}